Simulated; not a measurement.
{"formula": "Ba2LaTaO6", "space_group": "P2_1/c", "property": "point defect", "of": {"defect": "La on Ba's site"}, "method": {"name": "r²SCAN supercell at one k-point, searched from several starting structures in PBEsol, relaxed in VASP, given its energies by single points in our DFT code, corrected for its size, and set against HSE06's band edges", "program": "VASP 6.6.1 for the supercells' structures, with our DFT code for their energies, our DFT code for the band edges and the permittivity, and pydefect 0.10.1 for the correction", "known_error": "This sort of defect wasn't checked systematically, but donors' levels deeper than 0.1 eV were 0.4 eV from measured ones on average, and anion vacancies' 0.6 eV; formation energies were 0.5 eV off for Schottky and Frenkel pairs, nearly all in halides, and a like calculation of neutral oxygen vacancies was 0.8 eV off. All those tests but the oxygen vacancies' had VASP's energies for the supercells, and not our DFT code's. The cells weren't relaxed again in our DFT code, which would usually change the energies only slightly."}, "notes": ["Charges from +1 to −1 were calculated, in a supercell of 80 atoms whose images lie 12.2 Å apart. There, at one mean-value k-point, away from Γ, VASP relaxed eleven defect structures with PBEsol, and then, with r²SCAN, the best at each charge that the defect held. A relaxation stops, often at its first step in the second functional, once it is predicted to gain under 4 meV more in the first or 8 meV in the second, and that gain is counted. One that runs out of steps may have up to 50 meV left. The size correction (after Kumagai and Oba) uses a static permittivity of 31 to 47 by axis.", "Only the nearest neighbours are listed, so longer bonds may be left out. In such a compound of Ta, HSE06's gap may be too wide as well as too narrow, and the levels' depths err with it. The edges' error also passes into the formation energies of charged states, and of those with a shallow or localised carrier.", "The remaining notes are on the crystal's structure and ground state.", "In a wide-gap oxide of Ti, V, Nb, Ta, Mo or W, the gap in r²SCAN is typically 0 to 15% below the measured edge of absorption, by our tests."], "caution": "Some of these results are doubtful; see the notes after them.", "values": {"host_band_gap_eV": 5.09, "stable_charges": [1, 0], "further_charges_may_be_stable": true, "transition_levels": [{"charges": "+1/0", "above_valence_band_eV": null, "below_conduction_band_eV": null}], "formation_energy_with_fermi_level_at_valence_band_top_eV": {"+1": -3.34, "0": null, "-1": 6.74}, "formation_energy_with_fermi_level_in_mid_gap_eV": -0.8, "growth_for_these_energies": {"favours_the_defect": "most", "chemical_potentials_from_elements_at_0_K_eV": {"La": -1.71, "Ba": -1.04}, "in_equilibrium_with": ["elemental Ta", "solid La₂O₃ from the Materials Project", "solid La₃TaO₇ from the Materials Project"]}, "opposite_growth": {"chemical_potentials_from_elements_at_0_K_eV": {"La": -7.87, "Ba": -4.42}, "in_equilibrium_with": ["O₂ gas at 1000 K and 1 bar", "solid Ba₄Ta₂O₉ from the Materials Project", "solid BaO from the Materials Project"], "adds_to_formation_energy_eV": 2.77}, "unpaired_electrons": {"+1": 0, "0": 1}}, "structure": {"cell": {"a": 6.165, "b": 6.097, "c": 10.537, "beta": 125.15}, "sites": [["Ba", "4e", 0.2585, 0.0067, 0.752], ["La", "2a", 0, 0, 0], ["Ta", "2d", 0.5, 0, 0.5], ["O", "4e", 0.2029, 0.0045, 0.2737], ["O", "4e", 0.3053, 0.7222, 0.0387], ["O", "4e", 0.3227, 0.2395, 0.5391]], "relaxed_in": "r²SCAN", "starting_structure": "a calculated one from the Materials Project"}, "ground_state": {"method": "r²SCAN", "program": "our DFT code", "energy_above_hull_meV_per_atom": 0, "magnetic_order": "none"}, "notes_on_the_results": {"notes": ["Aligned by the mean electrostatic potential, HSE06's valence-band top lies 0.72 eV below r²SCAN's, and its conduction-band bottom 0.23 eV above r²SCAN's, whose gap is 4.15 eV with the supercell's settings. These values leave out spin–orbit coupling, which narrows the ground state's gap by 0.02 eV. Unless it is said below, a deep level stays put while those edges move, so its depth changes by that edge's shift.", "The formation energies and levels are from single points in our DFT code with r²SCAN, at the same k-point, on the structures that VASP relaxed: the perfect cell's and the defect's at charges of +1, 0 and −1, and also as the trapped electron distorts it. The elements' energies are our DFT code's too, as the chemical potentials are. The structures, the spins, the orbitals that decide which states count and the relaxation that follows a capture are VASP's. So are r²SCAN's own gap and band edges above.", "It isn't known whether the defect can turn negative.", "At a charge of +1, it has 7 O at 2.49 to 3.15 Å, where Ba had 8 O at 2.70 to 3.21 Å (of which 1 O is now 3.51 Å away). At a charge of 0 the defect has the localised electron. 96% of its orbital is on one La. The La's 9 bonds to O, of 2.49 to 3.36 Å, change by between −0.05 and +0.30 Å. The La moves 0.18 Å relative to those neighbours.", "At a charge of −1 it or the atoms near it can rearrange, but the best such structure that was found misses being stable by 0.55 eV where it comes nearest: it has 6 O at 2.52 to 2.63 Å and 1 Ta at 3.00 Å, where Ba had 8 O at 2.70 to 3.21 Å (of which 2 O are now 3.74 to 3.90 Å away), and lies 0.7 Å off the site.", "The following capture's numbers are only for information, and aren't settled, since the energy of one of its two charges isn't. At a charge of 0 the defect can capture a hole from the valence-band top, which frees 4.44 eV. The atoms then move, by 3.6 amu^½ Å in mass-weighted distance, and give 1.12 eV to phonons, so the emission peaks at 3.32 eV. Of that relaxation, 0.39 eV is the correction for the cell's size, mostly for the ions' polarisation beyond it. The motion and its forces are only those within the cell. By the forces that set off that motion, the phonons' mean energy is 43 meV, and so the Huang–Rhys factor is 26. That makes the band 0.52 eV wide at half its height in the cold, and 0.63 eV at 300 K. The two states' parabolas cross 2.5 eV up, which is the classical barrier to capture without light. Any error in HSE06's gap passes into these energies.", "Where La has a partly filled d or f shell, its levels are less sure, since r²SCAN misplaces such a shell. At a charge of −1 the extra electrons spread widely from each of the search's usual starting structures that settled in PBEsol, whose conduction band lies too low. So four distorted starting structures were relaxed again at a k-point where that band lies 0.16 eV higher. The lowest structure that kept those electrons localised was relaxed in r²SCAN at the usual k-point, and kept them there too.", "At a charge of 0 the electron settles on La, whose empty 4f levels r²SCAN puts too low, so that charge's energy and levels aren't settled.", "These numbers aren't settled, and are only for information. With the Fermi level at the valence-band top, the formation energy came out at 1.10 eV at a charge of 0. A localised carrier's energy is from an orbital of the distorted cell without it, and moves with its band edge from r²SCAN to HSE06. Counted from the valence-band top, the runs put the level (+1/0) at 4.44 eV.", "O₂ is taken as no richer than at 1000 K and 1 bar, and all else is at 0 K. With the Fermi level less than 3.34 eV above the valence-band top its energy is below zero, so it would form until it had pushed the Fermi level back.", "Since r²SCAN puts La's 4f levels too low, the charge of 0 may not be stable at all."]}, "run_times": {"this_property": ["Our DFT code, r²SCAN single point (20 atoms, 36 k-points): 9 s on 4 vCPUs (AMD EPYC).", "Our DFT code, r²SCAN single point (20 atoms, 108 k-points): 12 s on 16 vCPUs (AMD EPYC).", "Our DFT code, HSE06 single point with band energies (20 atoms, 18 k-points, bands at 4 k-points): 1.7 min on 16 vCPUs (AMD EPYC).", "Our DFT code, r²SCAN single point with band energies (20 atoms, 75 k-points, bands at 4 k-points): 13 s on 4 vCPUs (AMD EPYC).", "Our DFT code, r²SCAN DFPT Γ-point phonons, permittivity and Born charges with their ground state (20 atoms, 36 k-points, further k-points of its own for the field's response): 80 s on 16 vCPUs (AMD EPYC).", "pydefect, finite-size charge corrections, 20 runs: 2 to 4 s each on 4 vCPUs, summing to 47 s.", "Our DFT code, r²SCAN single point, 5 runs (80 atoms, 1 k-point): from 20 s to 72 s (spin-polarised) on 4 vCPUs (Intel Xeon), summing to 3.1 min.", "Our DFT code, r²SCAN single point with band energies (20 atoms, 75 k-points, bands at 14 k-points): 28 s on 4 vCPUs (Intel Xeon).", "Its runs, timed or not, include those on the perfect crystal, and any on an element, but not those behind its hull of competing phases."]}}